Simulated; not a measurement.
{"formula": "GaVF6", "space_group": "R-3", "property": "magnetic ground state among collinear orders", "method": {"name": "r²SCAN+U (U = 1 eV on V)", "program": "dft", "known_error": "On oxides and halides with a U in our tests, it told rightly whether a magnet has a net moment or is an antiferromagnet in 158 of 184, missed measured ordered moments by 0.3 μB on average, and gave an order to 10 of 11 that really have none. Its competing phases and elements may have used one too. Put on one zero, their energies agreed within 0.13 meV per atom in nine of ten, but about one magnetic run in fifty ended in another state."}, "notes": ["The moments are spins alone, and a site's is that within a sphere whose radius is about 0.4 of its atom's shortest bond.", "In our tests on five chlorides and bromides, the gap in r²SCAN with a U was up to 1.5 eV too narrow. We have tested no fluoride, whose gap may be several eV too narrow."], "caution": "Some of these results are doubtful; see the notes after them.", "values": {"magnetic_order": "ferromagnetic", "kind_of_order_is_decided_in_this_method": false, "net_moment_μB_per_formula_unit": 2.0, "magnetisation_T": 0.24, "site_moments_μB": {"V": 1.55}, "list_of_orders": [{"order": "parallel spins", "energy_meV_per_magnetic_atom": 0}, {"order": "spins opposed in 2/3 of the V–V pairs at 5.01 Å and 1/3 at 5.29 Å", "energy_meV_per_magnetic_atom": 0.1}, {"order": "spins opposed in 2/3 of the V–V pairs at 5.01 Å and 2/3 at 5.29 Å", "energy_meV_per_magnetic_atom": 0.2}, {"order": "spins opposed in none of the V–V pairs at 5.01 Å and all at 5.29 Å", "energy_meV_per_magnetic_atom": 0.4}]}, "structure": {"cell": {"a": 5.007, "c": 13.29}, "sites": [["Ga", "3a", 0, 0, 0], ["V", "3b", 0, 0, 0.5], ["F", "18f", 0.005, 0.3834, 0.7486]], "relaxed_in": "r²SCAN+U (U = 1 eV on V)", "starting_structure": "a calculated one from the Alexandria database"}, "ground_state": {"method": "r²SCAN+U", "program": "dft", "energy_above_hull_meV_per_atom": 0}, "notes_on_the_results": {"notes": ["By their coarse meshes of k-points, the list's energies can be several meV off.", "The lowest orders that were compared lie within 1 meV per magnetic atom of each other, so in this method the crystal would order only below about 10 K, if at all, unless other pairs of spins couple more strongly.", "The magnetic order is undecided, since the lowest states are too close to rank with confidence. One of them has opposed spins and no net moment, and the values are for another.", "This is the lowest state found from five collinear starts. The list's distances and energies, per V, are from rougher runs with fewer k-points, on the structure relaxed from parallel spins. With the full k-points, and relaxed only where that promised a gain, the best other state lies 0.1 meV per V higher. The list leaves out the state without moments, which lies at +2228.", "The electrons with a U may settle in several states, and this is the lowest that a search found in this cell."]}}